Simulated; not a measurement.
{"formula": "BiAlO3", "space_group": "R3c", "property": "point defect", "of": {"defect": "Al on Bi's site"}, "method": {"name": "r²SCAN supercell at one k-point, searched from several starting structures in PBEsol, corrected for its size, and set against HSE06's band edges", "program": "VASP 6.6.1, with our DFT code for the band edges and the permittivity, and pydefect 0.10.1 for the correction", "known_error": "This sort of defect wasn't checked systematically, but donors' levels deeper than 0.1 eV were 0.4 eV from measured ones on average, and anion vacancies' 0.6 eV; formation energies were 0.5 eV off for Schottky and Frenkel pairs, nearly all in halides, and a like calculation of neutral oxygen vacancies was 0.8 eV off."}, "notes": ["Charges from 0 to −2 were calculated, in a supercell of 80 atoms whose images lie 10.7 Å apart. There, at one mean-value k-point, away from Γ, VASP relaxed seven defect structures with PBEsol, and then, with r²SCAN, the best at each charge that the defect held. A relaxation stops, often at its first step in the second functional, once it is predicted to gain under 4 meV more in the first or 8 meV in the second, and that gain is counted. One that runs out of steps may have up to 50 meV left. The size correction (after Kumagai and Oba) uses a static permittivity of 30 to 56 by axis.", "Places off the site weren't searched at a charge of −2, and so small an ion may lie lower at one. Only the nearest neighbours are listed, so longer bonds may be left out. In such a compound of Bi, HSE06's gap may be too wide as well as too narrow, and the levels' depths err with it. The edges' error also passes into the formation energies of charged states, and of those with a shallow or localised carrier.", "The remaining notes are on the crystal's structure and ground state.", "The measured crystal that matches it was made under high pressure, and may be only metastable at normal pressure.", "A real form can lie above another if it is made at high pressure or temperature. DFT can also misrank two forms, as r²SCAN puts rutile above anatase, and hcp Co above bcc.", "With spin–orbit coupling a gap in r²SCAN is usually too narrow, so it needn't be nearer the real one than the gap without."], "caution": "Some of these results are doubtful; see the notes after them.", "values": {"host_band_gap_eV": 4.14, "stable_charges": [0], "further_charges_may_be_stable": true, "transition_levels": [], "formation_energy_with_fermi_level_at_valence_band_top_eV": {"0": 2.79, "-1": 7.25}, "formation_energy_with_fermi_level_in_mid_gap_eV": 2.79, "growth_for_these_energies": {"favours_the_defect": "most", "chemical_potentials_from_elements_at_0_K_eV": {"Al": -5.17, "Bi": 0.0}, "in_equilibrium_with": ["the phases into which the crystal would decompose, in its place", "solid Bi₂Al₄O₉ from the Materials Project"]}}, "structure": {"cell": {"a": 5.373, "c": 13.358}, "sites": [["Bi", "6a", 0, 0, 0], ["Al", "6a", 0, 0, 0.2241], ["O", "18b", 0.1352, 0.3445, 0.295]], "relaxed_in": "r²SCAN", "starting_structure": "a measured one from the Crystallography Open Database"}, "ground_state": {"method": "r²SCAN", "program": "our DFT code", "energy_above_hull_meV_per_atom": 53, "magnetic_order": "none"}, "notes_on_the_results": {"notes": ["Aligned by the mean electrostatic potential, HSE06's valence-band top lies 0.67 eV below r²SCAN's, and its conduction-band bottom 0.06 eV above r²SCAN's, whose gap is 3.41 eV with the supercell's settings. These values leave out spin–orbit coupling, which narrows the ground state's gap by 0.43 eV. Unless it is said below, a deep level stays put while those edges move, so its depth changes by that edge's shift.", "The defect is neutral at every Fermi level, with no level in the gap. No negative state was found to be stable in the gap (though the crossing (0/−1) lies only 0.32 eV inside the conduction band).", "At a charge of 0, it has 5 O at 1.83 to 2.04 Å, where Bi had 6 O at 2.29 to 2.54 Å (of which 1 O is now 3.02 Å away), and lies 0.6 Å off the site.", "These energies put the crystal 53 meV per atom above its competing phases of other formulas, so it is taken as level with them, which narrows the chemical potentials' range or fixes them.", "No run was made at a positive charge, since the search stops where PBEsol shows no level of the defect's own for more holes, so such a state isn't ruled out.", "With the Fermi level at the valence-band top, the formation energy is 12.09 eV at a charge of −2. By these runs that charge is never stable, and in a larger cell the defect may not keep it.", "O₂ is taken as no richer than at 1000 K and 1 bar, and all else is at 0 K. No growth is in equilibrium with so unstable a crystal. Its own atoms' chemical potentials are on average 0.05 eV higher than those that are used, and one element's may be several times that, which would shift the formation energies, but not the levels.", "The remaining notes are on the crystal's structure and ground state.", "Another structure of this formula, one built by analogy with a form of BiGaO₃, in space group Pcca, lies 7 meV per atom below the crystal.", "Without spin–orbit coupling, a wide gap in r²SCAN of an oxide of Bi is typically within about 10% of the measured edge of absorption."]}, "run_times": {"this_property": ["Our DFT code, r²SCAN single point (10 atoms, 108 k-points): 6 s on 4 vCPUs (AMD EPYC).", "Our DFT code, HSE06 single point with band energies (10 atoms, 4×4×4 k-mesh, bands at 1 k-point): 13 s on 16 vCPUs (AMD EPYC).", "Our DFT code, r²SCAN single point with band energies (10 atoms, 196 k-points, bands at 4 k-points): 8 s on 4 vCPUs (AMD EPYC).", "Our DFT code, r²SCAN DFPT Γ-point phonons, permittivity and Born charges with their ground state (10 atoms, 108 k-points, further k-points of its own for the field's response): 13 s on 16 vCPUs (AMD EPYC).", "pydefect, finite-size charge corrections, 6 runs: 2 to 3 s each on 4 vCPUs, summing to 14 s.", "Its runs, timed or not, include those on the perfect crystal, and any on an element, but not those behind its hull of competing phases."]}}